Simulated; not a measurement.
{"formula": "Sc6Sn2B", "space_group": "Fm-3m", "property": "electric field gradients and quadrupole couplings", "method": {"name": "r²SCAN", "program": "dft", "known_error": "In our tests on 74 crystals, none a known magnet or with a U, 83 quadrupole couplings lay typically 10% from the measured ones, but small ones can be far off, and in four salts with nearly degenerate d orbitals Fe's Mössbauer splittings were mostly 1.6 to 3 times too large."}, "notes": ["The gradients are for atoms at rest. Vzz is the tensor's principal value of largest size. A coupling is the size of eQVzz/h, for the isotope's tabulated quadrupole moment Q (Stone, IAEA, INDC(NDS)-0833, 2021).", "Spin–orbit coupling is left out, which can move the gradients at and beside Sn. In our tests it moved some heavy elements' by next to nothing, and Bi's in Bi₂Se₃ by over half.", "The gradients are those of the magnetic state, whose order, uneven filling of the orbitals or slight distortion can give a site a gradient or an asymmetry that the structure's symmetry forbids. Where it makes a site's atoms differ, the largest is given. An NQR line leaves out the hyperfine field of that order, which would split it."], "caution": "The crystal's structure or ground state is in some doubt; see the notes after the results.", "values": {"sites": {"Sc": {"Vzz_1e21_V_per_m2": -7.13, "asymmetry": 0.0, "Vzz_axis": "along ⟨100⟩ (towards a neighbouring B)", "isotope": "45Sc", "quadrupole_coupling_size_MHz": 37.9, "highest_NQR_line_MHz": 8.13}, "Sn": {"Vzz_1e21_V_per_m2": 0.0}, "B": {"Vzz_1e21_V_per_m2": 0.0}}}, "structure": {"cell": {"a": 9.167}, "sites": [["Sc", "24e", 0.2493, 0, 0], ["Sn", "8c", 0.25, 0.25, 0.25], ["B", "4a", 0, 0, 0]], "relaxed_in": "r²SCAN", "starting_structure": "a calculated one from the Alexandria database"}, "ground_state": {"method": "r²SCAN", "program": "dft", "energy_above_hull_meV_per_atom": 15, "magnetic_order": "ferromagnetic"}, "notes_on_the_results": {"notes": ["Among the atoms of Sc, Vzz lies along 3 different directions.", "The remaining notes are on the crystal's structure and ground state.", "DFT often gives a metal weak moments that the real one lacks, so this one's may not be real."]}, "run_times": {"this_property": ["r²SCAN single point with electric field gradients, 2 runs (9 atoms, spin-polarised): 14 s (1,024 k-points) and 22 s (13×13×13 k-mesh) on 16 vCPUs (AMD EPYC)."]}}